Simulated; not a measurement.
{"formula": "SrCaHf2O6", "space_group": "Imm2", "property": "Pockels effect", "method": {"name": "r²SCAN perturbation theory for χ⁽²⁾, the Raman tensors, the Born charges and the vibrations at Γ, in a clamped cell at 0 K and at low optical frequency", "program": "The DFT code, with our own scripts for combining those by Veithen, Gonze and Ghosez's formula", "known_error": "The error of these figures isn't known, since our tests against measurement counted no such run."}, "notes": ["The values leave out spin–orbit coupling.", "The remaining notes are on the crystal's structure and ground state.", "The gap in r²SCAN is typically 20 to 30% too narrow, by our tests."], "values": {"largest_r_pm_per_V": null, "largest_n3r_pm_per_V": null, "largest_n3r_over_the_permittivity_along_the_field_pm_per_V": null}, "structure": {"cell": {"a": 5.761, "b": 8.043, "c": 5.729}, "sites": [["Sr", "2a", 0, 0, 0], ["Ca", "2b", 0, 0.5, 0.0335], ["Hf", "4d", 0, 0.2501, 0.5109], ["O", "2a", 0, 0, 0.4262], ["O", "2b", 0, 0.5, 0.618], ["O", "8e", 0.2414, 0.303, 0.2502]], "relaxed_in": "r²SCAN", "starting_structure": "a calculated one, made by putting other elements into a structure from the Materials Project or the Crystallography Open Database and relaxing it with the learned potential PET-OMat"}, "ground_state": {"method": "r²SCAN", "program": "dft", "energy_above_hull_meV_per_atom": 20, "magnetic_order": "none"}, "notes_on_the_results": {"notes": ["This run failed a check, so its figures are only in these notes, as calculated, and aren't given as values. The clamped permittivity, which follows the same vibrations, rests on a polar vibration so soft, at 39 cm⁻¹, that a small error in the forces would change it by more than a fifth. That vibration's kinetic energy is 56% O and 43% Ca.", "The electrons' response keeps r²SCAN's own gap, which is about 4.7 eV on its k-mesh, though a mesh can miss the band edges. The cell is clamped, as above its acoustic resonances, so the part that a piezoelectric strain adds is left out.", "r in pm/V, with its electrons' and its ions' parts in brackets, and x, y and z along a, b and c: r₃₃ = +2.27 (+0.31, +1.96), r₅₁ = −1.04 (−0.15, −0.89), r₁₃ = −0.85 (−0.15, −0.70), r₄₂ = −0.49 (−0.10, −0.39), r₂₃ = −0.14 (−0.10, −0.04), and symmetry gives the rest.", "The largest coefficient for any polarisation of the light and direction of the field is 2.27 pm/V, for light polarised along c and a field along c. The clamped permittivity along that field is 20.6.", "Of that coefficient, taken as positive, the electrons give +0.31 pm/V and the ions +1.96. The ions' largest parts come from the vibrations at 264 cm⁻¹ (+1.37 pm/V, with its kinetic energy 75% on O and 21% on Hf), 214 cm⁻¹ (+0.39 pm/V, with 82% on Ca and 15% on Hf) and 305 cm⁻¹ (−0.28 pm/V, with 95% on O).", "The electrons' refractive index n at low frequency is 2.015 for light polarised along a, 2.018 along b and 2.025 along c. A field E changes the refractive index n by −n³rE/2.", "The product n³r reaches 18.8 pm/V, for about the same light and field as r.", "The ratio of n³r to the clamped permittivity along the field reaches 0.91 pm/V, for about the same light and field as r."]}, "run_times": {"this_property": ["r²SCAN DFPT Raman tensors and χ⁽²⁾ with their ground state (10 atoms, 3×3×3 k-mesh, 5×5×5 k-mesh for the density and further k-points of its own for the field's response): 2.2 min on 16 vCPUs (AMD EPYC).", "r²SCAN DFPT Γ-point phonons, permittivity and Born charges with their ground state (10 atoms, 4×4×4 k-mesh, further k-points of its own for the field's response): 30 s on 16 vCPUs (AMD EPYC).", "Together these used 43 vCPU-minutes."]}}